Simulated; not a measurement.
{"formula": "Ta4Fe4Si7", "space_group": "I4/mmm", "property": "plasma frequency and Fermi velocity", "method": {"name": "r²SCAN", "program": "The DFT code and BoltzTraP2 26.3.1", "known_error": "In our tests on 28 metals, its plasma frequencies missed the measured ones by 13% in the median and were mostly too high, most of all in the magnets Fe and FeSn, at 1.7 and 2.6 times the measured."}, "notes": ["BoltzTraP2 interpolated the bands from 1733 irreducible k-points. The sums over the Fermi surface are at 300 K, without spin–orbit coupling. The plasma frequency is Drude's, unscreened. All electrons are taken to have one mean free path λ, which isn't calculated. Correlations that make electrons heavier are left out.", "These are the figures of the magnetic order that is given, and can change much with that order.", "The remaining notes are on the crystal's structure and ground state.", "r²SCAN can give a metal moments that are too large, or that the real one lacks, and can choose the wrong order."], "structure": {"cell": {"a": 12.691, "c": 4.867}, "sites": [["Ta", "8h", 0.3665, 0.3665, 0], ["Ta", "8i", 0.1889, 0, 0], ["Fe", "16k", 0.1494, 0.6494, 0.25], ["Si", "4e", 0, 0, 0.2502], ["Si", "8h", 0.2074, 0.2074, 0], ["Si", "8i", 0.4067, 0, 0], ["Si", "8j", 0.2059, 0.5, 0]], "relaxed_in": "r²SCAN", "starting_structure": "a calculated one from the Materials Project"}, "values": {"plasma_frequency_eV": 2.29, "rms_fermi_velocity_1e5_m_per_s": 2.41, "resistivity_times_mean_free_path_1e-16_ohm_m2": 24.5, "lowest_plasma_frequency_eV": 2.16, "highest_plasma_frequency_eV": 2.54, "resistivity_times_mean_free_path_along_best_axis_1e-16_ohm_m2": 21.9, "resistivity_times_mean_free_path_along_worst_axis_1e-16_ohm_m2": 26.0}, "ground_state": {"method": "r²SCAN", "program": "dft", "energy_above_hull_meV_per_atom": 0, "magnetic_order": "antiferromagnetic"}, "notes_on_the_results": {"notes": ["The plasma frequency is 2.16 eV in the ab plane and 2.54 along c, with a root mean square of 2.29.", "The resistivity times λ is 26.0 × 10⁻¹⁶ Ω m² in the ab plane and 21.9 along c, with a harmonic mean of 24.5."]}, "run_times": {"this_property": ["r²SCAN single point with band energies, 14 runs (30 atoms, 320 k-points, spin-polarised): from 73 s (bands at 44 k-points) to 3.1 min (bands at 320 k-points) on 16 vCPUs (AMD EPYC), summing to 34 min.", "BoltzTraP2, band interpolation and Boltzmann transport, 5 runs (30 atoms): from 3 s (20 bands, 44 irreducible k-points) to 20 s (24 bands, 1,733 irreducible k-points) on 4 vCPUs (Intel Xeon), summing to 36 s.", "Together these used 9.1 vCPU-hours."]}}